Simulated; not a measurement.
{"formula": "BiMgF6", "space_group": "R-3", "property": "Bader charges", "method": {"name": "r²SCAN, with Bader's analysis of the density", "program": "our DFT code", "known_error": "In our tests on over 100 crystals, our DFT code's and VASP's mean charges of an element differed by 0.01 e in the median, and by about 0.3 e at most, in perchlorates, where our DFT code's match a calculation with all the electrons."}, "notes": ["A Bader charge is not an oxidation state: in a salt it's usually smaller, and in an alloy it also counts how the atoms share the space.", "Our own script averages the atoms' charges, and gives any maximum of the density on a bond between two like atoms of a non-metal or metalloid to those atoms.", "The values leave out spin–orbit coupling.", "The remaining notes are on the crystal's structure and ground state.", "r²SCAN can choose the wrong magnetic order, or give one to a crystal that really has none."], "caution": "The crystal's structure or ground state is in some doubt; see the notes after the results.", "values": {"mean_charges_e": {"Bi": 2.61, "Mg": 1.8, "F": -0.73}, "mean_basin_volumes_Å3": {"Bi": 14.5, "Mg": 4.5, "F": 15.8}}, "structure": {"cell": {"a": 5.236, "c": 14.4}, "sites": [["Bi", "3a", 0, 0, 0], ["Mg", "3b", 0, 0, 0.5], ["F", "18f", 0.0157, 0.3696, 0.247]], "relaxed_in": "r²SCAN", "starting_structure": "a calculated one from the Materials Project"}, "ground_state": {"method": "r²SCAN", "program": "our DFT code", "energy_above_hull_meV_per_atom": 69, "magnetic_order": "ferromagnetic", "kind_of_order_is_decided_in_this_method": false}, "notes_on_the_results": {"notes": ["The remaining notes are on the crystal's structure and ground state.", "Learned potentials relaxed some other structures of this formula and put them higher, and DFT didn't calculate them, so one may still be lower.", "The magnetic order is undecided, since a rougher run with opposed spins, which are slight within the atomic spheres, ended near or below parallel spins and wasn't followed up.", "In r²SCAN, a gap as narrow as this crystal's is often half the real one, or less.", "By the formula's charges, its Bi has a partly filled s shell, so in the real crystal those ions may split into two valences, and have no moments. In our tests the lowest forms of BaBiO₃, SrBiO₃ and BiO₂ had two Bi sites and no moments."]}, "run_times": {"this_property": ["Our DFT code, r²SCAN single point with Bader charges (8 atoms, 800 k-points, spin-polarised): 16 s on 16 vCPUs (Intel Xeon)."]}}